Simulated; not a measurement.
{"formula": "Bi4O4Se3", "space_group": "Amm2", "property": "phonon spectrum", "method": {"name": "harmonic phonons by finite displacements in r²SCAN", "program": "Our DFT code for the forces and phonopy 4.13 for the interpolation, with our own scripts for the force constants and sums", "known_error": "In our tests of r²SCAN, 11 of 136 crystals with a measured structure had an imaginary mode, and in 7 crystals whose lowest mode was at 20i to 73i cm⁻¹, VASP's lay within 9 cm⁻¹ of it."}, "notes": ["The force constants are from frozen waves at 12 distinct wavevectors, on a superlattice that is at least 15 Å across.", "The LO–TO splitting is from Born charges and ε∞ found by perturbation theory in our DFT code with r²SCAN.", "The optical frequencies at Γ are without the shift of the longitudinal modes.", "The zone's boundary is listed only where a wave doubles the cell.", "The dispersion's lines are in the reciprocal axes of the conventional cell, and run from Γ up to the wave that doubles the primitive cell. A point with * is interpolated, which is least sure for the lowest branches, and can make a real mode imaginary. At ζ = 0 the longitudinal modes have their shift for that direction. A mode with * that lies below the lowest calculated one may be the interpolation's own error.", "A negative frequency is an imaginary one.", "Wavevectors q are in the reciprocal axes of the conventional cell.", "The vibrations are calculated without spin–orbit coupling, which can shift them with such heavy atoms.", "The remaining notes are on the crystal's structure and ground state.", "The ground state's two gaps alone don't show whether spin–orbit coupling has inverted the bands.", "Without spin–orbit coupling, the gap in r²SCAN of a compound of Pb, Bi or Po can be far wider than the real one, as it is in PbTe and Bi₂Te₃.", "With spin–orbit coupling a gap in r²SCAN is usually too narrow, unless the bands are inverted, so it needn't be nearer the real one than the gap without."], "caution": "Some of these results are doubtful; see the notes after them.", "values": {"has_imaginary_modes": true, "most_imaginary_frequency_cm-1": -24, "most_imaginary_at": "Γ", "highest_frequency_cm-1": 493, "optical_frequencies_at_gamma_cm-1": [-24, 29, 42, 50, 56, 64, 73, 76, 78, 83, 87, 99, 100, 121, 126, 127, 151, 194, 223, 232, 289, 296, 297, 317, 328, 342, 365, 378, 407, 419], "highest_longitudinal_frequency_at_gamma_cm-1": 469, "frequencies_at_zone_boundary_cm-1": {"q = (0, 0, 1)": [-10, 8, 22, 37, 40, 42, 56, 58, 60, 68, 78, 81, 93, 93, 105, 110, 120, 135, 136, 165, 195, 224, 239, 292, 299, 299, 319, 328, 346, 358, 407, 412, 470], "q = (1/2, 0, 0)": [23, 25, 29, 38, 39, 57, 58, 67, 71, 74, 75, 82, 85, 97, 100, 103, 120, 125, 140, 142, 223, 252, 263, 296, 311, 314, 319, 329, 346, 365, 401, 407, 410], "q = (0, 1/2, 1/2)": [24, 34, 42, 51, 62, 62, 67, 72, 88, 92, 98, 107, 110, 112, 126, 137, 140, 144, 146, 153, 200, 220, 240, 252, 271, 283, 309, 315, 320, 328, 385, 389, 485], "q = (1/2, 1/2, 1/2)": [27, 42, 56, 58, 61, 62, 66, 79, 84, 94, 95, 105, 110, 126, 126, 132, 133, 141, 143, 148, 216, 221, 228, 242, 263, 268, 300, 306, 323, 353, 381, 409, 484], "q = (1/2, 0, 1)": [33, 38, 40, 42, 48, 48, 51, 54, 69, 69, 76, 78, 81, 92, 103, 108, 117, 128, 138, 141, 222, 260, 269, 271, 281, 311, 314, 321, 333, 362, 412, 423, 436]}, "dispersion_cm-1": {"(ζ, 0, 0)": {"ζ = 0": [0, 0, 0, 29, 42, 47, 56, 56, 66, 73, 76, 78, 87, 95, 99, 99, 124, 126, 143, 151, 223, 232, 283, 296, 297, 317, 326, 328, 342, 369, 378, 407, 419], "ζ = 1/8*": [-6, 10, 20, 28, 41, 48, 56, 60, 66, 72, 76, 77, 87, 97, 99, 100, 121, 126, 143, 150, 223, 233, 285, 289, 303, 317, 326, 327, 341, 367, 382, 407, 418], "ζ = 1/4*": [7, 19, 26, 36, 40, 48, 57, 68, 69, 71, 76, 78, 89, 92, 100, 106, 116, 126, 142, 148, 223, 239, 279, 289, 307, 317, 322, 328, 342, 366, 390, 407, 416], "ζ = 1/2": [23, 25, 29, 38, 39, 57, 58, 67, 71, 74, 75, 82, 85, 97, 100, 103, 120, 125, 140, 142, 223, 252, 263, 296, 311, 314, 319, 329, 346, 365, 401, 407, 410]}, "(0, ζ, 0)": {"ζ = 0": [-24, 0, 0, 0, 42, 50, 55, 64, 67, 76, 77, 83, 87, 99, 99, 121, 126, 126, 127, 151, 194, 223, 289, 296, 296, 317, 328, 342, 362, 365, 378, 419, 431], "ζ = 1/2": [23, 35, 44, 51, 62, 62, 67, 71, 89, 92, 97, 105, 110, 114, 127, 136, 141, 144, 146, 153, 200, 220, 240, 252, 271, 283, 309, 315, 322, 328, 385, 389, 486], "ζ = 1": [-10, 8, 22, 37, 40, 42, 56, 58, 60, 68, 78, 81, 93, 93, 105, 110, 120, 135, 136, 165, 195, 224, 239, 292, 299, 299, 319, 328, 346, 358, 407, 412, 470]}, "(0, 0, ζ)": {"ζ = 0": [-24, 0, 0, 0, 29, 42, 50, 56, 64, 73, 78, 78, 83, 98, 99, 121, 126, 127, 145, 155, 194, 224, 232, 289, 296, 297, 319, 328, 347, 365, 407, 416, 469], "ζ = 1/4*": [-24, 3, 12, 22, 29, 42, 51, 56, 61, 74, 75, 78, 85, 97, 100, 122, 128, 128, 139, 158, 194, 224, 233, 290, 296, 298, 319, 328, 347, 364, 408, 415, 469], "ζ = 1/2": [-23, 7, 20, 31, 42, 42, 52, 55, 57, 69, 75, 79, 89, 94, 102, 122, 128, 131, 132, 162, 194, 224, 235, 291, 298, 299, 319, 328, 346, 362, 409, 412, 469], "ζ = 1": [-10, 8, 22, 37, 40, 42, 56, 58, 60, 68, 78, 81, 93, 93, 105, 110, 120, 135, 136, 165, 195, 224, 239, 292, 299, 299, 319, 328, 346, 358, 407, 412, 470]}}, "density_of_states": {"bin_width_cm-1": 25, "percent_of_modes": [1, 10, 14, 12, 10, 13, 0, 1, 5, 3, 3, 4, 6, 5, 3, 3, 2, 0, 1, 1], "percent_imaginary": 0.1}, "mean_frequency_cm-1": null, "zero_point_energy_meV_per_atom": null, "vibrational_entropy_J_per_K_mol_atoms": null, "isochoric_heat_capacity_J_per_K_mol_atoms": null}, "structure": {"cell": {"a": 8.379, "b": 3.923, "c": 13.282}, "sites": [["Bi", "2a", 0, 0, 0], ["Bi", "2b", 0.5, 0, 0.0165], ["Bi", "4c", 0.2324, 0, 0.6879], ["O", "2a", 0, 0, 0.5824], ["O", "2b", 0.5, 0, 0.612], ["O", "4c", 0.2402, 0, 0.0848], ["Se", "2a", 0, 0, 0.2969], ["Se", "4c", 0.3542, 0, 0.3516]], "relaxed_in": "r²SCAN", "starting_structure": "a calculated one, made by putting other elements into a structure from the Materials Project or the Crystallography Open Database and relaxing it with the learned potential PET-OMat"}, "ground_state": {"method": "r²SCAN", "program": "our DFT code", "energy_above_hull_meV_per_atom": 49, "magnetic_order": "none"}, "notes_on_the_results": {"notes": ["There are imaginary modes at 3 of the 12 wavevectors that were calculated. The lowest calculated mode is 24i cm⁻¹ at Γ. It has 56% of its kinetic energy on Bi and 40% on Se, and moves the atoms mostly along a. So the crystal would probably distort at 0 K, unless zero-point motion prevents it. Heat can make such a structure stable, which harmonic phonons can't show.", "The sums over the modes don't count as values, since they need every mode to be real. With every imaginary mode, which is 0.2% of all, taken as a real one of the same size, the sums over the zone give a mean frequency of 177 cm⁻¹, a zero-point energy of 32.8 meV per atom, and at 298 K an entropy of 37.1 and a heat capacity of 23.0 J/(K·mol of atoms). The lowest gap in the spectrum runs from 165 to 185 cm⁻¹."]}, "run_times": {"this_property": ["Our DFT code, r²SCAN single point (11 atoms, 384 k-points): 52 s on 4 vCPUs (AMD EPYC).", "Our DFT code, r²SCAN single point, 200 runs: from 17 s (11 atoms, 384 k-points) to 4.8 min (44 atoms, 96 k-points) on 16 vCPUs (AMD EPYC), summing to 7.2 h.", "Our DFT code, r²SCAN DFPT permittivity and Born charges with their ground state (11 atoms, 120 k-points, further k-points of its own for the field's response): 44 s on 16 vCPUs (AMD EPYC).", "phonopy, phonon spectrum and thermal properties from given force constants (11 atoms): 3 s on 4 vCPUs (AMD EPYC).", "phonopy, phonon density of states from given force constants (11 atoms): 2 s on 4 vCPUs (AMD EPYC).", "phonopy, phonon dispersion from given force constants (11 atoms): 2 s on 4 vCPUs (AMD EPYC).", "Together these used 116 vCPU-hours."]}}